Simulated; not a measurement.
{"formula": "Nb2Ru5GeB2", "space_group": "P4/mbm", "property": "relaxed structure and formation energy", "method": {"name": "r²SCAN", "program": "dft", "known_error": "On alloys and other crystals with few anions or none in our tests, it missed measured formation enthalpies by 0.05 eV per atom and volumes by 1.5% on average. Its competing phases and elements may have used any of our builds. Put on one zero, their energies agreed within 0.13 meV per atom in nine of ten, but about one magnetic run in fifty ended in another state."}, "notes": ["A learned potential took the relaxation's first steps, and DFT finished it. No distortion of lower symmetry was looked for, except any that an order of spins or orbitals brings, so the crystal may be unstable against one.", "The hull is built from a list of measured and predicted phases of these elements, in the same method. Most of those were relaxed by a learned potential and then loosely by DFT, which in a few left the potential's cell as it was.", "In our tests the cohesive energies of 22 transition metals missed by 0.4 eV per atom on average, and a compound carries its elements' errors in proportion.", "The states at the Fermi level are averaged over about 0.1 eV.", "A label such as Ru1 counts that element's sites, in the structure's order.", "Our list of phases has no other structure of this formula, so none was compared."], "values": {"formation_energy_eV_per_atom": -0.559, "energy_above_hull_meV_per_atom": 0, "cohesive_energy_eV_per_atom": 6.62, "band_gap_eV": 0.0, "states_at_fermi_level_per_eV_per_atom": 0.31, "unenhanced_sommerfeld_coefficient_mJ_per_K2_per_mol_of_atoms": 0.73, "density_g_per_cm3": 10.24, "volume_Å3_per_atom": 12.73, "magnetic_order": "none", "dimensions_of_bonding": 3, "is_polar": false, "nearest_neighbours_Å": {"Ru–B": 2.17, "Ru–Ge": 2.56, "Nb–B": 2.62}, "neighbours": {"Nb": "3 B (1 at 2.62 and 2 at 2.83 Å), 10 Ru (2 at 2.75, 4 at 2.81 and 4 at 2.90 Å) and 2 Nb at 2.96 Å", "Ru1": "4 B at 2.20 Å, 6 Ru (4 at 2.73 and 2 at 2.96 Å) and 4 Nb at 2.75 Å", "Ru2": "2 B at 2.17 Å (86° apart), 2 Ge at 2.56 Å, 6 Ru at 2.73 to 2.96 Å and 4 Nb (2 at 2.81 and 2 at 2.90 Å)", "Ge": "8 Ru at 2.56 Å and 2 Ge at 2.96 Å", "B": "6 Ru (4 at 2.17 and 2 at 2.20 Å) and 3 Nb (1 at 2.62 and 2 at 2.83 Å)"}, "shortest_distances_of_other_pairs_Å": {"Nb–Ge": 3.42}, "lowest_mixture_of_other_formulas": [{"formula": "Nb3Ru5B2", "space_group": "P4/mbm", "share_of_atoms": 0.667, "formation_energy_eV_per_atom": -0.517, "structure_is_from": "the Materials Project"}, {"formula": "Ru2Ge3", "space_group": "Pbcn", "share_of_atoms": 0.167, "formation_energy_eV_per_atom": -0.326, "structure_is_from": "the Materials Project"}, {"formula": "RuB", "space_group": "P-6m2", "share_of_atoms": 0.133, "formation_energy_eV_per_atom": -0.356, "structure_is_by_analogy": true}, {"formula": "Ru", "share_of_atoms": 0.033}], "energy_above_that_mixture_meV_per_atom": -113}, "structure": {"cell": {"a": 9.277, "c": 2.959}, "sites": [["Nb", "4g", 0.1766, 0.6766, 0], ["Ru", "2c", 0, 0.5, 0.5], ["Ru", "8j", 0.0684, 0.2141, 0.5], ["Ge", "2a", 0, 0, 0], ["B", "4g", 0.3761, 0.8761, 0]], "relaxed_in": "r²SCAN", "before_relaxation": {"source": "a calculated one from the Alexandria database", "space_group": "P4/mbm", "cell": {"a": 9.363, "c": 2.975}, "sites": [["Nb", "4g", 0.1764, 0.6764, 0], ["Ru", "2c", 0, 0.5, 0.5], ["Ru", "8j", 0.0681, 0.2142, 0.5], ["Ge", "2a", 0, 0, 0], ["B", "4g", 0.376, 0.876, 0]]}}, "notes_on_the_results": {"notes": ["The formation energy is relative to bcc Nb, hcp Ru, diamond Ge and α-rhombohedral B.", "The relaxed crystal is itself among the listed phases, one from Alexandria.", "No lower state came from starting with parallel or opposed spins."]}, "run_times": {"relaxation_and_ground_state": ["The learned potential PET-MAD, first guess at the structure, which DFT may not use (20 atoms): 11 s on 4 vCPUs (Intel Xeon).", "r²SCAN single point, 6 runs (20 atoms): from 22 s (126 k-points, light settings) to 40 s (126 k-points, spin-polarised, light settings) on 4 vCPUs (Intel Xeon), summing to 3.0 min.", "r²SCAN single point, 6 runs: from 5 s (20 atoms, 352 k-points) to 40 s (40 atoms, 72 k-points, spin-polarised, light settings) on 16 vCPUs, summing to 2.6 min.", "r²SCAN relaxation, 2 runs (20 atoms): 22 s (144 k-points, 6 steps) and 25 s (352 k-points, 4 steps) on 16 vCPUs (Intel Xeon).", "r²SCAN single point with band energies (20 atoms, 162 k-points, bands at 114 k-points): 8 s on 16 vCPUs (AMD EPYC).", "Together these used 69 vCPU-minutes."]}}